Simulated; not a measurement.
{"formula": "Cu10Mn2Fe3Sn5S20", "space_group": "I222", "property": "relaxed structure and formation energy", "method": {"name": "r²SCAN", "program": "dft", "known_error": "On compounds other than oxides and halides in our tests, it missed measured formation enthalpies by 0.06 eV per atom and volumes by 1.6% on average. Its competing phases and elements may have used any of our builds. Put on one zero, their energies agreed within 0.13 meV per atom in nine of ten, but about one magnetic run in fifty ended in another state."}, "notes": ["A learned potential took the relaxation's first steps, and DFT finished it. No distortion of lower symmetry was looked for, except any that an order of spins or orbitals brings, so the crystal may be unstable against one.", "The values with spin–orbit coupling rest on a further run, with no atom moved and the spins started along c. All the others leave it out.", "The hull is built from a list of measured and predicted phases of these elements, in the same method. Most of those were relaxed by a learned potential and then loosely by DFT, which in a few left the potential's cell as it was.", "In our tests the cohesive energies of 22 transition metals missed by 0.4 eV per atom on average, and a compound carries its elements' errors in proportion.", "A label such as Cu1 counts that element's sites, in the structure's order.", "r²SCAN can choose the wrong magnetic order, or give one to a crystal that really has none."], "caution": "Some of these results are doubtful; see the notes after them.", "values": {"formation_energy_eV_per_atom": -0.527, "energy_above_hull_meV_per_atom": 16, "cohesive_energy_eV_per_atom": 3.9, "band_gap_eV": 0.74, "density_g_per_cm3": 4.47, "volume_Å3_per_atom": 19.95, "magnetic_order": "antiferromagnetic", "kind_of_order_is_decided_in_this_method": true, "net_moment_μB_per_formula_unit": 0.0, "formation_energy_with_spin_orbit_eV_per_atom": -0.525, "band_gap_with_spin_orbit_eV": 0.74, "dimensions_of_bonding": 3, "is_polar": false, "nearest_neighbours_Å": {"Cu–S": 2.3, "Fe–S": 2.32, "Mn–S": 2.41, "Sn–S": 2.44}, "neighbours": {"Cu1, Cu2 and Cu3": "4 S at 2.30 to 2.31 Å [CuS₄ tetrahedron, angles 105 to 115°]", "Mn": "4 S at 2.41 Å [MnS₄ tetrahedron]", "Fe1 and Fe2": "4 S at 2.32 Å [FeS₄ tetrahedron, angles 105 to 112°]", "Sn1, Sn2 and Sn3": "4 S at 2.44 to 2.45 Å [SnS₄ tetrahedron]", "S1, S2 and S3": "2 Cu at 2.30 to 2.31 Å, 1 Fe at 2.32 Å and 1 Sn at 2.45 Å", "S4 and S5": "2 Cu at 2.30 Å, 1 Mn at 2.41 Å and 1 Sn at 2.44 Å"}, "shortest_distances_of_other_pairs_Å": {"Cu–Sn": 3.8, "Cu–Fe": 3.8, "Cu–Mn": 3.82, "Cu–Cu": 3.84, "Fe–Sn": 3.84, "Mn–Sn": 3.88}, "lowest_mixture_of_other_formulas": [{"formula": "Cu3SnS4", "space_group": "I-42m", "share_of_atoms": 0.467, "formation_energy_eV_per_atom": -0.435, "structure_is_from": "Alexandria"}, {"formula": "CuFeS2", "space_group": "I-42d", "share_of_atoms": 0.3, "formation_energy_eV_per_atom": -0.539, "structure_is_from": "the Materials Project"}, {"formula": "SnS", "space_group": "Pnma", "share_of_atoms": 0.133, "formation_energy_eV_per_atom": -0.488, "structure_is_from": "the Materials Project"}, {"formula": "MnS", "space_group": "F-43m", "share_of_atoms": 0.1, "formation_energy_eV_per_atom": -1.12, "structure_is_from": "the Materials Project"}], "energy_above_that_mixture_meV_per_atom": 16}, "measured": ["Measured on Cu2Mn0.4Fe0.6SnS4 (alloy, tetragonal, I-42m): density 4.422 g/cm³ (polycrystal, calculated from X-ray cell)."], "structure": {"cell": {"a": 5.461, "b": 10.699, "c": 27.311}, "sites": [["Cu", "4g", 0, 0.2492, 0], ["Cu", "8k", 0.0028, 0.2515, 0.5992], ["Cu", "8k", 0.0021, 0.2491, 0.1992], ["Mn", "4i", 0, 0, 0.3002], ["Fe", "2c", 0, 0, 0.5], ["Fe", "4i", 0, 0, 0.0995], ["Sn", "2b", 0.5, 0, 0], ["Sn", "4j", 0, 0.5, 0.0987], ["Sn", "4j", 0, 0.5, 0.3009], ["S", "8k", 0.2387, 0.1322, 0.5473], ["S", "8k", 0.2394, 0.1313, 0.9482], ["S", "8k", 0.2391, 0.1313, 0.1473], ["S", "8k", 0.247, 0.1354, 0.3503], ["S", "8k", 0.248, 0.1357, 0.7496]], "relaxed_in": "r²SCAN", "before_relaxation": {"source": "a calculated one from the Materials Project", "space_group": "I222", "cell": {"a": 5.528, "b": 10.896, "c": 27.701}, "sites": [["Cu", "4g", 0, 0.2487, 0], ["Cu", "8k", 0.0012, 0.2522, 0.5996], ["Cu", "8k", 0.0026, 0.2489, 0.1994], ["Mn", "4i", 0, 0, 0.3], ["Fe", "2c", 0, 0, 0.5], ["Fe", "4i", 0, 0, 0.0997], ["Sn", "2b", 0.5, 0, 0], ["Sn", "4j", 0, 0.5, 0.0989], ["Sn", "4j", 0, 0.5, 0.3008], ["S", "8k", 0.2331, 0.1321, 0.5465], ["S", "8k", 0.2326, 0.1322, 0.9467], ["S", "8k", 0.2336, 0.1316, 0.1463], ["S", "8k", 0.243, 0.1347, 0.349], ["S", "8k", 0.2428, 0.1352, 0.7486]]}}, "notes_on_the_results": {"notes": ["Through its 4 S, Cu1 shares corners with 4 Cu (Cu–S–Cu 113 to 114°), 4 Fe and 4 Sn. Through its 4 S, Cu2 shares corners with 4 Cu (Cu–S–Cu 113 to 115°), 1 Mn, 3 Fe and 4 Sn. Through its 4 S, Cu3 shares corners with 4 Cu (Cu–S–Cu 114 to 116°), 3 Mn, 1 Fe and 4 Sn. Through its 4 S, Mn shares corners with 8 Cu and 4 Sn. Through its 4 S, each Fe shares corners with 8 Cu and 4 Sn. Through its 4 S, Sn1 shares corners with 8 Cu and 4 Fe. Through their 4 S, Sn2 and Sn3 each share corners with 8 Cu, 2 Mn and 2 Fe.", "The formation energy is relative to fcc Cu, antiferromagnetic δ-Mn (lower in r²SCAN than its usual form), ferromagnetic bcc Fe, grey Sn and orthorhombic S₈.", "The MnS in the mixture lies 45 meV per atom below its usual form, which is in space group Fm-3m (COD 9008675).", "No other structure of this formula was found to lie lower.", "Whether the band gap is direct is left open, since the calculated cell, of 80 atoms, is nearly 10 copies of a smaller one, whose bands it folds together.", "Without a U, the gap in r²SCAN of a compound with moments on an open d shell can be several times too narrow."]}, "run_times": {"relaxation_and_ground_state": ["The learned potential PET-OMat, first guess at the structure, which DFT may not use (40 atoms): 7 s on 4 vCPUs (Intel Xeon).", "r²SCAN single point, 18 runs (spin-polarised): from 1.9 min (40 atoms, 15 k-points) to 11 min (80 atoms, 18 k-points, light settings) on 4 vCPUs, summing to 68 min.", "r²SCAN single point, 10 runs (spin-polarised): from 33 s (40 atoms, 36 k-points, light settings) to 3.9 min (40 atoms, 60 k-points) on 16 vCPUs, summing to 22 min.", "r²SCAN single point, 4 runs (spin-polarised): from 6 s (40 atoms, 64 k-points) to 11 s (80 atoms, 32 k-points) on one H100 GPU, summing to 30 s.", "r²SCAN relaxation (40 atoms, 36 k-points, spin-polarised, 5 steps): 54 s on 16 vCPUs (AMD EPYC).", "r²SCAN single point with band energies, 3 runs (80 atoms, spin-polarised): from 3.3 min (12 k-points, bands at 10 k-points) to 13 min (32 k-points, bands at 32 k-points) on 16 vCPUs, summing to 28 min.", "r²SCAN+SOC single point with band energies (80 atoms, 12 k-points, bands at 10 k-points): 9.5 min on 16 vCPUs (Intel Xeon).", "Together these used 21 vCPU-hours and 30 s of an H100."]}}